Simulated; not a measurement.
{"series": "Scattering at Mo3Si(100), ending in Mo and Si, with about 8 annealed adsorbed atoms on each nm²", "what_changes": "the element", "about": "These values are gathered from the members' own records, and the series may have further members that aren't given here. A pair of members is compared in the methods that have both. The methods disagree on it if two put it in opposite orders, each by more than any stated margin, and it's otherwise too close to tell if one is within that margin. Signs are counted likewise. A percentage is null where the mean size is within the margin. Agreement between methods doesn't show that they're right.", "quantities": [{"quantity": "drift_lost", "methods_and_checks": ["Plane-wave PAW DFT in the DFT code gave the probabilities with which the face reflects each Bloch state at the Fermi level of a half-infinite crystal into each other one. Boltzmann's equation then gave what that costs a current along the face, with the crystal's own band velocities and one mean free path for all states. Nothing is fitted. Structures were relaxed in r²SCAN (with rVV10 under a sheet), in cells about 1 nm wide, but for steps and ordered layers. A learned potential first relaxed any defects and roughness, and annealed or melted any cover that was laid at random, which may have ordered. All methods share those structures. Faces and their endings were chosen by their geometry, and not by their energies. drift_lost is 0 for a face that keeps every electron's velocity along it, and 1 for a diffuse one, and it passes 1 where electrons are turned back. One minus it is the specularity that gives a thick film the same resistivity under Fuchs' boundary condition on this crystal's own Fermi surface. That isn't the one that the free-electron formula would fit, nor the share that keeps its wavevector. The added resistivity times the thickness is for one such face on a film that is much thicker than the mean free path, and doesn't depend on that path. Both are means over the current's directions in the face, unless one is named. A point defect's cross-section is the rise in drift_lost over the flat bare face's, times the area for each defect. The atoms are frozen. Left out are roughness on scales beyond the cell, any conduction by surface states or by a covering layer itself, collisions while an electron lingers at the face, and a thin film's own quantised bands. This method missed its lab check. The main method differed from 14 measured rises in resistivity of thin single-crystal films, of 6 elemental metals, by a factor of 1.8 on average (all too low), with a guessed roughness or cover and the other face diffuse. In the one magnet it was over fourfold too low. It differed from 12 measured effects of covering or roughening a face by a factor of 2.0 on average, and on differences between one metal's covers did hardly better than predicting none. Nearly all of those measurements are from one laboratory. No compound has a firm check. Earlier calculations of scattering at faces missed too. For adsorbates in eight small cells, a cutoff of 570 eV, a thicker slab and a denser self-consistent mesh each moved drift_lost by at most 1.5%, four times the summed k-points by at most 3% (but one bare face's by 7%), and a deeper and finer relaxation by at most 6%. Cells 1.5 times as wide moved it by at most 3% for four rough faces and by +13% for an oxidised one, and raised four lone adsorbates' cross-sections by 0 to 23%. A smearing of 0.2 eV can itself change a face's reflections. Quantum wave packets, in tight-binding models fitted to DFT, were run on wide unrelaxed films 4 to 10 nm thick, with a lifetime of 15 fs. Their rise over the bulk's resistivity was the following multiple of this model's for the same finite film: 1.07 to 1.4 for rough Cu(111) and Cu(100), 1.4 to 1.6 for rough Rh(111), 1.6 to 2.4 for rough Mo(100), 0.8 to 0.9 for flat Cu(111), 1.2 to 1.3 for flat Rh(111), and 1.6 to 1.9 for flat Mo(100). On flat Cu(100) they gave a rise of 2 to 4%, where this model gives under 0.5%."], "members": [{"member": "flat and bare", "r²SCAN": 0.107, "PBEsol": 0.119, "LAK": 0.1}, {"member": "about 8 O atoms on each nm², laid at random and annealed", "r²SCAN": 0.685, "PBEsol": 0.697, "LAK": 0.681}], "agreement": {"margin": 0.02, "all methods": {"on_each_member's_sign": {"agree": 2, "disagree": 0}, "on_each_pair's_order": {"agree": 1, "disagree": 0}}, "PBEsol against r²SCAN": {"on_each_member's_sign": {"agree": 2, "disagree": 0}, "on_each_pair's_order": {"agree": 1, "disagree": 0}, "mean_difference": 0.012, "mean_absolute_difference_as_percent_of_the_mean_size": 3.0, "mean_absolute_difference_in_changes_between_members_as_percent_of_their_mean_size": 0.0}, "LAK against r²SCAN": {"on_each_member's_sign": {"agree": 2, "disagree": 0}, "on_each_pair's_order": {"agree": 1, "disagree": 0}, "mean_difference": -0.0055, "mean_absolute_difference_as_percent_of_the_mean_size": 1.4, "mean_absolute_difference_in_changes_between_members_as_percent_of_their_mean_size": 0.5}}}]}